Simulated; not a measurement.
{"formula": "NbFeRh6", "space_group": "P4/mmm", "property": "orbital make-up of the electronic states", "method": {"name": "r²SCAN, with Löwdin's projections of the states", "program": "our DFT code", "known_error": "In our tests on 61 crystals, our DFT code and VASP agreed within 0.05 eV on a centre and 1 point on a share nine times in ten, but another choice of orbitals often changes a share by 10 to 60% of itself, and typically moves a centre by 0.1 eV, or by 0.3 for an early metal's d and 0.7 for a metal's p."}, "notes": ["Our DFT code projects the states on free atoms' orbitals, made orthogonal by Löwdin's method, and our own script averages over energy, so counts and shares are approximate.", "A shell's centre is the mean energy of the middle 80% of its filled states, over all its element's atoms, and its marks are the means around their 10% and 90% points. Its count includes its share of the bonds, so a formally empty shell has one too.", "Energies are from the Fermi level, and states are counted down to −12 eV, or −17 for Nb 4d. A shell may have gaps between its marks, so its centre is a mean and needn't be a level. Weight in a distant band can pull a mark far out, and the centre too.", "Densities of states are of both spins, and are converged to about 5%, except beside narrow peaks and in dips. Those at the Fermi level are averaged over about 0.1 eV, so beside a steep edge they take in its tail.", "The rest of the states lies in shells that aren't named, such as most elements' outer s, or in no orbital, as between the atoms. Most metals' empty p shells aren't projected on, so their neighbours' counts and shares take in part of that weight.", "The remaining notes are on the crystal's structure and ground state.", "r²SCAN puts the magnetic metals Cr, Fe and Co too low in energy beside many of their compounds, so one that has been made can seem unstable, most of all where that element is among its competing phases.", "r²SCAN can give a metal moments that are too large, or that the real one lacks, and can choose the wrong order."], "structure": {"cell": {"a": 5.416, "c": 3.817}, "sites": [["Nb", "1a", 0, 0, 0], ["Fe", "1c", 0.5, 0.5, 0], ["Rh", "2f", 0, 0.5, 0], ["Rh", "4k", 0.2532, 0.2532, 0.5]], "relaxed_in": "r²SCAN", "starting_structure": "a calculated one from the Alexandria database"}, "values": {"filled_shells": {"Nb 4d": {"electrons_per_atom": 4.0, "centre_eV": -3.19, "lower_mark_eV": -5.4, "upper_mark_eV": -0.8}, "Fe 3d": {"electrons_per_atom": 6.4, "centre_eV": -3.73, "lower_mark_eV": -5.4, "upper_mark_eV": -1.0}, "Rh 4d": {"electrons_per_atom": 8.2, "centre_eV": -2.89, "lower_mark_eV": -5.2, "upper_mark_eV": -0.8}}, "states_at_the_fermi_level_per_eV_per_atom": 0.63, "mean_states_per_eV_per_atom_in_ranges_from_the_fermi_level": {"−1.5 to 0 eV": 1.24, "−0.3 to 0 eV": 0.75, "0 to 0.3 eV": 0.59, "0 to 1.5 eV": 0.85}, "shares_at_the_fermi_level_percent": {"Rh 4d": 72, "Fe 3d": 8, "Nb 4d": 7, "the rest": 13}, "states_at_the_fermi_level_per_eV_per_atom_of_its_element": {"Nb 4d": 0.34, "Fe 3d": 0.39, "Rh 4d": 0.61}}, "ground_state": {"method": "r²SCAN", "program": "our DFT code", "energy_above_hull_meV_per_atom": 14, "magnetic_order": "ferromagnetic"}, "notes_on_the_results": {"notes": ["Within 1.5 eV of the Fermi level the density of states, per eV and atom and averaged over about 0.1 eV, is highest (1.61) at −1.20 eV. Within 1.5 eV of the Fermi level it is lowest (0.54) at the upper end of that range."]}, "run_times": {"this_property": ["Our DFT code, r²SCAN single point with density of states (8 atoms, 441 k-points, 2,448-point k-mesh for the density of states, spin-polarised): 32 s on 16 vCPUs (AMD EPYC)."]}}